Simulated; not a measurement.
{"formula": "W11MoO36", "space_group": "Pmmm", "property": "point defect", "of": {"defect": "O vacancy", "site": ["O", "1d", 0.5, 0, 0.5]}, "method": {"name": "r²SCAN supercell at one k-point, searched from several starting structures in PBEsol, corrected for its size, and set against HSE06's band edges", "program": "VASP 6.6.1, with our DFT code for the band edges and the permittivity, and pydefect 0.10.1 for the correction", "known_error": "Seven anion vacancies' levels were 0.6 eV from measured ones on average; formation energies were 0.5 eV off for Schottky and Frenkel pairs, nearly all in halides, and a like calculation of neutral oxygen vacancies was 0.8 eV off."}, "notes": ["The band edges are HSE06's, by our DFT code, 1.6 eV apart. Aligned by the mean electrostatic potential, HSE06's valence-band top lies 0.69 eV below r²SCAN's, and its conduction-band bottom 0.15 eV above r²SCAN's, whose gap is 0.74 eV with the supercell's settings. These values leave out spin–orbit coupling, which narrows the ground state's gap by 0.05 eV. Unless it is said below, a deep level stays put while those edges move, so its depth changes by that edge's shift.", "But for a few atoms, the crystal's cell is nearly 4 copies of a smaller one. The smaller cell's bands and phonon branches are folded into this one's zone, so a gap may be direct, or a state or mode lie at Γ, only by that folding."], "caution": "Some of these results are doubtful; see the notes after them.", "values": {"stable_charges": null, "transition_levels": null, "formation_energy_with_fermi_level_at_valence_band_top_eV": null, "formation_energy_with_fermi_level_in_mid_gap_eV": null}, "structure": {"cell": {"a": 3.796, "b": 7.382, "c": 25.565}, "sites": [["W", "1a", 0, 0, 0], ["W", "2r", 0, 0.5, 0.2501], ["W", "4u", 0, 0.2501, 0.3751], ["W", "4u", 0, 0.25, 0.125], ["Mo", "1c", 0, 0, 0.5], ["O", "1b", 0.5, 0, 0], ["O", "1d", 0.5, 0, 0.5], ["O", "2q", 0, 0, 0.1429], ["O", "2q", 0, 0, 0.3572], ["O", "2r", 0, 0.5, 0.1071], ["O", "2r", 0, 0.5, 0.3931], ["O", "2t", 0.5, 0.5, 0.2501], ["O", "4u", 0, 0.1779, 0.4464], ["O", "4u", 0, 0.1787, 0.0536], ["O", "4u", 0, 0.3214, 0.1965], ["O", "4u", 0, 0.3212, 0.3036], ["O", "4v", 0.5, 0.2501, 0.3752], ["O", "4v", 0.5, 0.25, 0.125]], "relaxed_in": "r²SCAN", "starting_structure": "a calculated one from the Materials Project"}, "ground_state": {"method": "r²SCAN", "program": "our DFT code", "energy_above_hull_meV_per_atom": 53, "magnetic_order": "none"}, "notes_on_the_results": {"notes": ["By its imaginary polar vibration the perfect crystal would distort at 0 K, and these numbers are for the undistorted form.", "Charges from +2 to 0 were calculated, in a supercell of 192 atoms whose images lie 10.6 Å apart. There, at one mean-value k-point, away from Γ, VASP relaxed eight defect structures with PBEsol, and then, with r²SCAN, the best at each charge that the defect held. A relaxation stops, often at its first step in the second functional, once it is predicted to gain under 4 meV more in the first or 8 meV in the second, and that gain is counted. One that runs out of steps may have up to 50 meV left. The size correction (after Kumagai and Oba) uses a static permittivity taken as over 200. In our DFT code's perturbation theory with r²SCAN a polar vibration is imaginary, at 404i cm⁻¹, so the crystal has no static permittivity of its own, and that vibration is taken as real and very soft. Of three sites it is on the one that is lowest at a charge of +2, by 0.63 and 0.88 eV in PBEsol. Its other charges were started only there, and on another site its levels may differ. Of the 13 sites that O has, only three were calculated.", "In our DFT code's perturbation theory with r²SCAN a polar vibration at Γ is imaginary, at 404i cm⁻¹, so the crystal would distort, unless zero-point motion or heat holds it. The numbers below are for its undistorted form, and may include some of that distortion's gain. Any correction for the cell's size uses a stand-in for its permittivity. So they are printed only as calculated, and, whatever is said below, none counts as a value.", "The defect's levels aren't settled, since the perfect crystal itself gains by the distortion that the defect sets off.", "What follows is what came out all the same, and none of it is settled. Started from the distortion around one of the defect's states, the perfect supercell falls by 5.29 eV in PBEsol, and each state's energy may hold a gain of that kind. As the Fermi level rises through the gap, the defect's charge goes from +2 to +1, then 0. (+2/+1) is shallow: no deeper state of its electron was found, and a hydrogen-like model with a calculated band mass of 0.31 free-electron masses binds it by under 0.01 eV. (+1/0) is shallow: no deeper state of its electron was found, and a hydrogen-like model with a calculated band mass of 0.31 free-electron masses binds it by under 0.01 eV.", "At a charge of +2, its 2 nearest Mo (at first 1.90 Å away) move about 0.25 Å outwards.", "Formation energy, not settled: −10.02 eV with the Fermi level in mid-gap (−11.59 eV at the valence-band top and −8.45 eV at the conduction-band bottom), under the conditions of growth that favour the defect most, with a chemical potential, counted from the element at 0 K, of −1.22 eV for O, in equilibrium with solid MoO₃ from the Materials Project and solid Mo₉O₂₆ from the Materials Project. Under the conditions that favour it least, it costs 0.12 eV more. Where the energy is below zero, the defect would form until it had moved the Fermi level. These energies put the crystal 53 meV per atom above its competing phases of other formulas, so it is taken as level with them, which narrows the chemical potentials' range or fixes them.", "No run was made at a negative charge, since the search stops where PBEsol shows no level of the defect's own for more electrons, so such a state isn't ruled out.", "The remaining notes are on the crystal's structure and ground state.", "At its size, the gap in r²SCAN is typically 20 to 40% too narrow, by our tests, and can be under half the real one."]}, "run_times": {"this_property": ["Our DFT code, r²SCAN single point (48 atoms, 18 k-points): 31 s on 4 vCPUs (AMD EPYC).", "Our DFT code, HSE06 single point with band energies (48 atoms, 18 k-points, bands at 5 k-points): 5.6 min on 32 vCPUs (Intel Xeon).", "Our DFT code, r²SCAN single point with band energies (48 atoms, 30 k-points, bands at 4 k-points): 21 s on 16 vCPUs (AMD EPYC).", "Our DFT code, r²SCAN DFPT Γ-point phonons, permittivity and Born charges with their ground state (48 atoms, 24 k-points, 100-point k-mesh for the density and further k-points of its own for the field's response): 24 s on one H100 GPU.", "pydefect, finite-size charge corrections, 12 runs: 3 to 34 s each on 4 vCPUs, summing to 2.6 min.", "Its runs, timed or not, include those on the perfect crystal, and any on an element, but not those behind its hull of competing phases."]}}